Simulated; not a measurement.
{"material": "amorphous Hf₅₃La₄₇ oxide", "family": "amorphous high-κ oxides", "design": {"base": "Hf", "second": "La", "second_percent": 47, "third": null, "third_percent": 0, "fourth": null, "fourth_percent": 0, "nitrogen": 0}, "nominal_atomic_percent": {"Hf": 19.17, "La": 17.0, "O": 63.83}, "method": "One cell of this glass, which learned potentials quenched from the melt and DFT then relaxed. One cell's values scatter about the glass's. Springs kept the hot anions from pairing. So fast a quench leaves more disorder than a real glass has, and the composition may really crystallise or unmix. VASP then calculated the cells in r²SCAN+rVV10 at one k-point, without spin. A cell counts as relaxed if no force is over 0.15 eV/Å. A learned potential proposes how the ions follow a strain or a field, and directions in which it slides are pinned. That can leave one cell's modulus a fifth too high. The moduli are Voigt's averages, an upper bound. Neighbours are counted within 1.32 times the cation's usual distance to its three nearest anions, and their means are over the cations. The mean bond length averages each kind of bond's median. The formation energy is from the elements' crystals and molecules, whose runs had their own cutoff and k-meshes, with no correction. The electrons' responses are plain r²SCAN's. The spectrum is of independent electrons on a finer mesh, with the empty bands raised by HSE06's shift. Tauc's line is fitted where α is 30,000 to 200,000 per cm, and no gap is given where it ends well below the cells' lowest transitions. The index is at 633 nm, from ε∞ in a finite field, with that spectrum's dispersion.", "check_against_measurements": {"summary": "Against measurements on dense films and bulk glasses of oxides and oxynitrides, this method's mean error, and its root-mean-square error in a change, were: density 1% low and 5% (45 cases); Young's modulus 18% low and 21% (29 cases); index 1% high and 3% (34 cases); dielectric constant κ 3% low and 37% (76 cases); Tauc gap 13% low and 23% (31 cases, and 1 with no value). Over amorphous materials of all sorts, they were 1% high and 2% for 50 bond lengths, and 1% high and 13% for 53 coordination numbers. No formation energy or thermal conductivity was compared.", "properties": {"density": {"bar": "met", "least_change_taken_as_resolved": "12%"}, "Young's modulus": {"bar": "missed, with an error in a change of 21% (23% among films), against a bar of 11% and 64% for predicting no change", "least_change_taken_as_resolved": "26%"}, "refractive index": {"bar": "missed, with an error in a change of 4.1% among films, against a bar of 3.5% and 19% for predicting no change", "least_change_taken_as_resolved": "7%"}, "dielectric constant κ": {"bar": "missed, with an error in a change of 37% (45% among films), against a bar of 15% and 90% for predicting no change", "least_change_taken_as_resolved": "57%"}, "Tauc gap": {"bar": "missed, with an error in a change of 23%, against a bar of 9% and 39% for predicting no change", "least_change_taken_as_resolved": "26%"}, "mean bond length": {"bar": "missed, with an error in a change of 2.7% among films, against a bar of 2% and 22% for predicting no change", "least_change_taken_as_resolved": "4%"}, "mean coordination number": {"bar": "missed, with an error in a change of 13% (15% among films), against a bar of 10% and 69% for predicting no change", "least_change_taken_as_resolved": "17%"}}}, "known_limit": "In the comparison with measurements, five of nine films with much La or Zr had a calculated κ of 1.6 to 1.8 times the measured one, though two of LaLuO₃ had a third too little. So a rise in κ that comes from adding either may not be real.", "atoms_in_the_cell": {"Hf": 19, "La": 16, "O": 62}, "density_g_per_cm3": 7.665, "youngs_modulus_gpa": 103.372, "mean_coordination": 6.514, "mean_bond_length_angstrom": 2.303, "formation_energy_ev_per_atom": -3.729, "static_dielectric_constant": 22.517, "refractive_index": 2.054, "tauc_gap_ev": 5.457, "bulk_modulus_gpa": 88.985, "shear_modulus_gpa": 39.564, "electronic_dielectric_constant": 4.095, "hse06_gap_between_levels_at_gamma_ev": 5.301, "failures": [], "structure_from_the_learned_potential": {"cubic_cell_side_angstrom": 11.328, "positions_angstrom": {"Hf": [[0.818, 2.302, 11.234], [8.158, 5.688, 1.666], [7.676, 4.856, 4.715], [10.615, 9.527, 10.362], [0.172, 10.338, 2.098], [10.02, 7.304, 7.124], [8.03, 1.97, 0.266], [3.533, 4.401, 6.955], [7.666, 7.069, 10.145], [4.802, 7.037, 10.787], [9.701, 10.973, 5.491], [6.239, 6.608, 7.187], [9.871, 1.242, 8.319], [5.466, 4.247, 1.1], [4.384, 9.467, 2.358], [2.04, 3.988, 3.475], [6.653, 1.071, 3.833], [4.65, 10.317, 7.002], [3.873, 1.804, 5.389]], "La": [[3.428, 1.301, 1.936], [0.187, 3.881, 6.647], [10.265, 2.342, 2.854], [1.9, 9.518, 4.898], [7.587, 9.821, 1.039], [5.014, 0.81, 10.157], [7.553, 8.473, 4.476], [9.85, 4.271, 9.734], [7.067, 2.376, 7.145], [2.051, 5.598, 0.566], [1.962, 7.326, 7.913], [2.58, 9.645, 10.833], [7.735, 9.887, 8.391], [1.849, 0.754, 8.143], [4.449, 6.382, 3.657], [10.869, 6.644, 3.756]], "O": [[9.062, 5.999, 11.155], [11.126, 0.432, 6.837], [5.308, 2.347, 0.641], [6.486, 6.288, 0.545], [0.035, 8.917, 3.553], [2.394, 10.323, 2.54], [5.588, 0.532, 5.648], [3.094, 0.054, 6.041], [3.313, 4.616, 5.002], [0.114, 2.157, 9.221], [6.346, 6.538, 5.048], [9.539, 2.997, 7.32], [9.521, 10.972, 9.438], [2.601, 1.589, 10.619], [0.875, 10.569, 9.649], [9.15, 4.656, 3.113], [0.598, 4.329, 10.718], [6.006, 6.243, 9.199], [3.124, 8.909, 6.798], [0.742, 0.835, 1.346], [8.321, 2.26, 9.51], [1.449, 3.34, 1.632], [4.324, 10.661, 0.543], [7.509, 3.867, 0.608], [6.182, 8.564, 2.633], [9.845, 10.376, 0.962], [9.347, 9.145, 6.189], [8.013, 10.833, 4.341], [2.969, 7.414, 10.032], [1.661, 5.97, 2.872], [3.924, 7.763, 1.199], [0.41, 7.353, 5.985], [0.616, 8.944, 0.54], [7.103, 0.251, 11.04], [4.762, 2.804, 7.066], [10.007, 2.453, 0.448], [10.89, 8.248, 8.733], [6.044, 0.025, 8.205], [5.421, 11.157, 2.821], [6.997, 4.759, 6.706], [4.286, 6.249, 7.112], [3.815, 4.471, 2.267], [8.011, 1.434, 2.25], [0.218, 4.009, 4.311], [7.66, 2.787, 4.824], [10.749, 0.231, 3.82], [3.787, 8.549, 4.067], [2.272, 2.66, 6.635], [3.651, 10.681, 8.783], [8.698, 8.723, 10.501], [6.519, 5.054, 2.902], [4.237, 5.08, 11.068], [8.75, 7.359, 2.594], [6.082, 8.777, 6.823], [5.018, 2.271, 3.762], [8.508, 0.434, 6.937], [10.507, 5.574, 7.957], [2.426, 2.021, 3.926], [9.058, 6.307, 5.409], [6.178, 8.537, 10.48], [8.102, 7.309, 8.128], [1.922, 5.026, 7.842]]}}, "structure_relaxed_by_dft": {"cubic_cell_side_angstrom": 11.269, "positions_angstrom": {"Hf": [[0.791, 2.307, 11.136], [8.146, 5.742, 1.661], [7.624, 4.819, 4.69], [10.537, 9.506, 10.384], [0.252, 10.341, 2.132], [9.935, 7.275, 7.135], [7.866, 1.947, 0.221], [3.507, 4.332, 6.974], [7.652, 7.056, 10.106], [4.795, 6.962, 10.652], [9.674, 10.874, 5.408], [6.19, 6.541, 7.187], [9.827, 1.188, 8.228], [5.515, 4.239, 1.079], [4.367, 9.417, 2.319], [2.035, 3.972, 3.47], [6.632, 1.066, 3.8], [4.628, 10.254, 6.954], [3.85, 1.82, 5.329]], "La": [[3.398, 1.32, 1.879], [0.126, 3.906, 6.627], [10.212, 2.395, 2.763], [1.907, 9.488, 4.915], [7.657, 9.936, 1.309], [4.969, 0.822, 10.071], [7.466, 8.406, 4.542], [9.703, 4.203, 9.746], [7.024, 2.325, 7.101], [2.06, 5.553, 0.555], [1.907, 7.245, 7.891], [2.562, 9.531, 10.729], [7.611, 9.871, 8.523], [1.853, 0.779, 8.094], [4.403, 6.348, 3.602], [10.821, 6.637, 3.779]], "O": [[9.083, 6.046, 11.123], [11.096, 0.353, 6.792], [5.555, 2.325, 0.579], [6.472, 6.341, 0.539], [11.265, 8.973, 3.636], [2.401, 10.315, 2.599], [5.571, 0.516, 5.558], [3.094, 0.065, 6.004], [3.398, 4.494, 4.993], [0.1, 2.164, 9.129], [6.266, 6.446, 5.044], [9.449, 2.957, 7.287], [9.458, 10.923, 9.413], [2.632, 1.716, 10.54], [0.842, 10.591, 9.675], [9.117, 4.677, 3.088], [0.552, 4.323, 10.678], [6.085, 6.033, 9.18], [3.083, 8.856, 6.803], [0.838, 0.852, 1.31], [8.174, 2.196, 9.416], [1.34, 3.348, 1.655], [4.204, 10.634, 0.527], [7.574, 3.933, 0.561], [6.145, 8.498, 2.646], [9.872, 10.426, 0.981], [9.339, 9.047, 6.092], [7.999, 10.722, 4.213], [2.905, 7.269, 9.999], [1.744, 5.976, 2.917], [3.944, 7.731, 1.146], [0.392, 7.217, 5.985], [0.623, 8.894, 0.593], [7.055, 0.141, 10.939], [4.686, 2.698, 7.116], [9.917, 2.39, 0.37], [10.82, 8.225, 8.731], [5.972, 0.086, 8.111], [5.472, 11.091, 2.699], [6.935, 4.693, 6.669], [4.236, 6.198, 7.165], [3.799, 4.353, 2.196], [7.971, 1.34, 2.172], [0.217, 4.036, 4.294], [7.641, 2.749, 4.744], [10.698, 0.33, 3.769], [3.781, 8.508, 4.042], [2.219, 2.658, 6.563], [3.614, 10.609, 8.736], [8.593, 8.739, 10.588], [6.492, 5.041, 2.854], [4.261, 5.011, 10.985], [8.73, 7.397, 2.619], [6.029, 8.712, 6.779], [5.005, 2.258, 3.692], [8.474, 0.387, 6.848], [10.369, 5.543, 7.989], [2.41, 1.995, 3.881], [8.991, 6.243, 5.416], [6.048, 8.466, 10.114], [8.034, 7.339, 8.088], [1.881, 4.964, 7.834]]}}, "run_times": ["melt and quench on the learned potential PET-MAD-S 1.6 (with VASP's single points, to correct its pressure), 6 runs (97 to 102 atoms): 4,872 to 18,963 s each on 4 vCPUs (AMD EPYC, Intel Xeon).", "r²SCAN+rVV10 relaxation in VASP, 6 runs (97 to 102 atoms): 567 to 8,546 s each on 16 vCPUs (AMD EPYC, Intel Xeon).", "r²SCAN response to a field in VASP, 4 runs (97 to 102 atoms): 1,999 to 4,645 s each on 16 vCPUs (AMD EPYC, Intel Xeon).", "r²SCAN+rVV10 force constants in VASP, 4 runs (97 to 102 atoms): 1,140 to 1,672 s each on 16 vCPUs (AMD EPYC, Intel Xeon).", "r²SCAN+rVV10 elastic constants in VASP, 6 runs (97 to 102 atoms): 1,940 to 6,897 s each on 16 vCPUs (AMD EPYC).", "HSE06 levels in VASP, 4 runs (97 to 102 atoms): 397 to 710 s each on 16 vCPUs (AMD EPYC, Intel Xeon).", "r²SCAN optical spectrum in VASP, 4 runs (97 to 102 atoms): 980 to 1,340 s each on 16 vCPUs (AMD EPYC, Intel Xeon)."]}